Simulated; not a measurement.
{"formula": "LaBO3", "space_group": "P2_1/m", "property": "point defect", "of": {"defect": "Mg on La's site"}, "method": {"name": "HSE06 supercell at one k-point, with the atoms held where r²SCAN left them after a search in PBEsol, and corrected for its size", "program": "VASP 6.6.1, with our DFT code for the band gap and the permittivities, and pydefect 0.10.1 for the correction", "known_error": "Only two deep acceptors' levels were checked, which were 0.06 and 0.13 eV deeper than measured; it binds localised holes less deeply than our study in r²SCAN, by up to 2 eV in the widest gaps."}, "notes": ["Charges from +3 to −1 were calculated, in a supercell of 60 atoms whose images lie 10.0 Å apart. There, at one mean-value k-point, away from Γ, VASP relaxed 18 defect structures with PBEsol, and then, with r²SCAN, the best at each charge that the defect held. A relaxation stops, often at its first step in the second functional, once it is predicted to gain under 4 meV more in the first or 8 meV in the second, and that gain is counted. One that runs out of steps may have up to 50 meV left. The size correction (after Kumagai and Oba) uses a static permittivity of 11.9 to 17.5 by axis.", "Only the nearest neighbours are listed, so longer bonds may be left out.", "The remaining notes are on the crystal's structure and ground state.", "A real form can lie above another if it is made at high pressure or temperature. DFT can also misrank two forms, as r²SCAN puts rutile above anatase, and hcp Co above bcc.", "The gap in r²SCAN is typically 20 to 30% too narrow, by our tests."], "caution": "Some of these results are doubtful; see the notes after them.", "structure": {"cell": {"a": 4.188, "b": 5.09, "c": 6.339, "beta": 107.87}, "sites": [["La", "2e", 0.12, 0.25, 0.2756], ["B", "2e", 0.4974, 0.25, 0.753], ["O", "2e", 0.8264, 0.25, 0.8836], ["O", "4f", 0.3421, 0.0173, 0.6721]], "relaxed_in": "r²SCAN", "starting_structure": "a measured one from the Crystallography Open Database"}, "values": {"host_band_gap_eV": 6.25, "stable_charges": [0, -1], "further_charges_may_be_stable": true, "transition_levels": [{"charges": "0/-1", "above_valence_band_eV": null, "below_conduction_band_eV": null}]}, "ground_state": {"method": "r²SCAN", "program": "our DFT code", "energy_above_hull_meV_per_atom": 16, "magnetic_order": "none"}, "notes_on_the_results": {"notes": ["VASP then ran HSE06 on three of the defect's structures and on the perfect cell, with the atoms held. Those are the states that were stable in r²SCAN or might become so, and the hybrid hasn't tested any other charge. The valence-band top is the perfect cell's highest level, moved by r²SCAN's step from its k-point to the true top, and the gap of 6.3 eV is HSE06's by our DFT code.", "As the Fermi level rises through the gap, the defect's charge goes from 0 to −1. (0/−1) isn't settled: at a charge of 0, the study in r²SCAN, with self-interaction taken out, traps its hole, and the hybrid binds it less than that study does, and by under 0.6 eV if at all, on a structure from that study. It isn't known whether the defect can turn positive.", "Counting from the valence-band top, the study from r²SCAN's energies, in the same gap, has (0/−1) at 1.27 eV. That study's energy at a charge of 0 isn't plain r²SCAN's, whose self-interaction tends to spread a carrier. The trapped hole's energy is taken from its orbital, as calculated in the same structure without that carrier.", "At a charge of −1, it has 5 O at 2.00 to 2.83 Å, where La had 9 O at 2.41 to 2.77 Å (of which 4 O are now 3.06 to 3.52 Å away), and lies 0.7 Å off the site.", "With self-interaction taken out, the study in r²SCAN traps a hole 1.27 eV from the valence-band top, at a charge of 0. Methods can differ by half an eV or more on such a carrier, even on one structure.", "Much of the conduction-band bottom lies on La, whose 4f levels r²SCAN misplaces, so the defect's levels are less sure than usual.", "These further numbers aren't settled. A state at a charge of 0 isn't counted, since a carrier is bound less than in r²SCAN with its self-interaction taken out. If it is counted, then by HSE06's own states, at 0 and −1, (0/−1) lies 0.58 eV above the valence-band top.", "No starting structure put a second hole into the first one's distortion, so a state with two may lie lower than any here, which would deepen its level or add one.", "HSE06 often makes so wide a gap too narrow, by a few tenths of an eV or, in the widest, by over 2 eV, so levels may lie further from one edge or both than is given, and one just inside the true gap may be missed.", "The remaining notes are on the crystal's structure and ground state.", "The crystal lies 16 meV per atom above another structure of this formula, a measured one (COD 2208746) in space group Pnma."]}, "run_times": {"this_property": ["Our DFT code, r²SCAN single point (10 atoms, 72 k-points): 7 s on 4 vCPUs (AMD EPYC).", "Our DFT code, HSE06 single point with band energies (10 atoms, 40 k-points, bands at 3 k-points): 35 s on 16 vCPUs (AMD EPYC).", "Our DFT code, r²SCAN single point with band energies (10 atoms, 144 k-points, bands at 4 k-points): 9 s on 4 vCPUs (AMD EPYC).", "Our DFT code, r²SCAN DFPT Γ-point phonons, permittivity and Born charges with their ground state (10 atoms, 72 k-points, further k-points of its own for the field's response): 13 s on 16 vCPUs (AMD EPYC).", "pydefect, finite-size charge corrections, 36 runs: 2 to 4 s each on 4 vCPUs, summing to 85 s.", "Its runs, timed or not, include those on the perfect crystal, and the semilocal search for the defect's structures."]}}